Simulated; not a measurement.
{"what": "The least recoil energy that knocks ZnF off a surface, as in sputtering and in the ion step of plasma atomic layer etching", "surface": "bare amorphous InGaZnO₄, then modified (added HF: 4 in the cell, or 3.4 per nm²)", "kick": "It's given to the group ZnF, led by its Zn, with ligands that it shared with its neighbours, along the outward normal. All its atoms get the same velocity, whereas a real collision usually hits one. Of a recoil of the Zn alone, only 77% would be the motion of the group as a whole, so its threshold could be quite different.", "series": "Other records change the material, its ending, the modifier, its coverage, the kicked atoms or the angle.", "method": "Born–Oppenheimer molecular dynamics in plane-wave PAW DFT, with r²SCAN in VASP, a cutoff of 400 eV and no dipole correction. It has Γ alone, Gaussian smearing of 0.08 eV, whose free energy it follows, and the PAW files F, Ga_d, H, In_d, O and Zn.", "search": "The kicked atoms are given one common velocity, and the rest start still, at 0 K. Velocity Verlet moves them on VASP's forces, with no thermostat and a time step that keeps each move under about 0.1 Å. As bonds stretch, the electrons are solved again from spin-polarised starts, and a lower state is taken. A trial near the threshold then goes back to about where that state became the lower. The energy that it still gains is added to the outward motion of the kicked atoms and their ligands. A trial ends once the leading atom has turned back, or has come clear, with whatever it carries, by 2.5 Å more than the covalent radii's sum and at least 4 Å, or by 0.8 Å less once it's over the whole slab and pulled by under 0.2 eV/Å. One that does neither in 1.6 ps or 700 steps, or that nears the slab's next image, counts as not leaving. One that is clear counts as leaving if it has energy to spare. That is its kinetic energy along the normal, less the binding that remains and the numerical drift of the total energy, of which a hot molecule, or one with atoms that weren't kicked, is charged only its rise's share. The binding comes from the slab and the fragment calculated apart, each neutral and as it stands. Kicks are tried until one that takes it off and one that doesn't lie within 6%. That assumes that a stronger kick never does less, which can fail where the atom runs into others or can take them with it. Where that seemed likely, a weaker kick was tried too.", "limits": "This is one site and one direction, and counts only the first flight. What leaves is taken to be neutral, and the electrons stay in their lowest state that was found. Their total spin is free to change, which a real flight may be too quick for, and would then cost more. There are no vibrations, which would spread the threshold, and no spin–orbit coupling, which would lower it for a heavy open-shell atom. It isn't the ion energy at which sputtering begins, since an ion passes on only part of its energy, and that has to be turned outwards.", "check_against_measurements": "Three thresholds in r²SCAN were checked against electron-beam damage. A threshold's largest part is the energy to free an atom, which was checked by 24 elements' cohesive energies, without zero-point or spin–orbit terms. In r²SCAN those are a mean of 0.36 eV (6%) off, and the differences between elements 0.51 eV (25%), of which 94% have the right sign. The three thresholds meet the marks that were set beforehand, and those differences miss theirs, of 20%. Neither check has a surface of this sort, so it's unchecked.", "slab": "Ga₁₂In₁₂Zn₁₂F₄H₁₀O₅₁, over 116 Å². The slab was cut from a glass that the learned potential PET-MAD-S 1.6 quenched from the melt, and that r²SCAN+rVV10 relaxed to zero stress. Its lower part is held, and carries three split water molecules. That potential placed the water, and annealed the slab, and r²SCAN+rVV10 then chose among several forms. Of the surface before its modification: This is one patch of 1.2 nm² of one glass, whose sites differ from each other and from other patches'. The modified layer is the lowest, in r²SCAN+rVV10 in our DFT code, of those that learned potentials proposed after 6,179 trial structures. A plasma leaves a layer that is less ordered, and often thicker. Its lattice is r²SCAN+rVV10's, from our DFT code. Its free atoms were relaxed in r²SCAN in VASP, to a largest force of 0.02 eV/Å.", "threshold_in_r²SCAN": {"eV": 15.2, "between_eV": [14.96, 15.47], "found": "as the middle of those two kicks, to within 1.7%", "the_Zn_leaves_just_above_it_as": "ZnFO"}, "the_kicked_atoms": {"about": "In r²SCAN, before the kick. Bonds are judged by distance, up to 1.25 times the covalent radii's sum, but none is counted between a compound's cations, and only one for an H on a non-metal. Bader's charges scatter by about 0.1 e between like atoms.", "kicked_mass_Da": 84.4, "depth_of_the_Zn_under_the_highest_atom_Å": 1.97, "bonds_to_the_rest_Å": {"Zn–O": [1.86, 1.89, 2.21], "F–Zn": [1.92]}, "bonds_within_the_group_Å": {"Zn–F": [2.0]}, "in_the_way": "Going straight, a kicked Zn would pass 1.67 Å from O 77. They're 1.86 Å apart at rest, and their covalent radii sum to 1.88. That atom is carried off too.", "Bader_charges_e": {"the_kicked_Zn": 1.33, "the_whole_group": 0.58, "mean_of_the_atoms_that_hold_it": {"O": -1.26, "Zn": 1.33}}, "the_slab's_gap_on_these_k_points_eV": 2.12}, "frozen_removal_energy": {"about": "The energy to take the kicked atoms far away with every atom frozen, theirs and the slab's, as single points on the r²SCAN structure. The slab and the free atoms are each neutral, and each the lowest that a few starting spins led to. The other methods start from r²SCAN's electronic states, and only rVV10 has long-range dispersion. Nothing relaxes, so it's more than a desorption energy.", "eV": {"r²SCAN": 7.5, "r²SCAN+rVV10": 7.77, "PBEsol": 7.26, "RPBE": 5.62, "HSE06": 7.2}, "the_methods": "agree that it costs energy", "spread_eV": 2.15, "spread_%_of_r²SCAN's": 28.7, "moments_in_r²SCAN_μB": {"free ZnF": 1, "the slab that is left": 1.0}}, "trials_in_r²SCAN": [{"kick_eV": 10.8, "outcome": "the Zn turned back", "after_fs": 374, "steps_calculated": 250, "highest_rise_of_the_group's_centre_Å": 5.15, "drift_of_the_total_energy_%_of_the_kick": 4.9}, {"kick_eV": 13.5, "outcome": "the Zn turned back", "after_fs": 338, "steps_calculated": 226, "highest_rise_of_the_group's_centre_Å": 5.73, "drift_of_the_total_energy_%_of_the_kick": 3.7}, {"kick_eV": 14.96, "outcome": "ZnF(OH) comes clear, but would fall back", "after_fs": 406, "steps_calculated": 409, "highest_rise_of_the_group's_centre_Å": 6.73, "binding_that_remains_eV": 0.24, "spare_eV": -0.47, "drift_of_the_total_energy_%_of_the_kick": 8.6}, {"kick_eV": 15.47, "outcome": "ZnFO leaves", "after_fs": 255, "steps_calculated": 172, "highest_rise_of_the_group's_centre_Å": 7.4, "kinetic_energy_along_the_normal_eV": 1.37, "binding_that_remains_eV": 0.07, "spare_eV": 1.21, "gained_by_changes_of_spin_state_eV": 0.04, "drift_of_the_total_energy_%_of_the_kick": 1.2}, {"kick_eV": 16.0, "outcome": "ZnFO leaves", "after_fs": 174, "steps_calculated": 116, "highest_rise_of_the_group's_centre_Å": 6.43, "kinetic_energy_along_the_normal_eV": 2.74, "binding_that_remains_eV": 0.31, "spare_eV": 2.31, "gained_by_changes_of_spin_state_eV": 0.02, "drift_of_the_total_energy_%_of_the_kick": 1.2}, {"kick_eV": 16.88, "outcome": "ZnFO leaves", "after_fs": 160, "steps_calculated": 107, "highest_rise_of_the_group's_centre_Å": 6.47, "kinetic_energy_along_the_normal_eV": 4.04, "binding_that_remains_eV": 0.21, "spare_eV": 3.72, "drift_of_the_total_energy_%_of_the_kick": 1.0}], "the_slowest_flight_that_left": {"about": "In r²SCAN, after the kick of 15.47 eV. The rise, the kinetic energy and the pull are along the normal, for the centre of mass of the kicked atoms with any ligands that hung on them, less any that have broken away. Their moment is that within the PAW spheres, which hold only part of it.", "columns": ["fs", "rise_Å", "kinetic_energy_eV", "the_cell's_potential_energy_eV", "pull_back_eV_per_Å", "moment_μB"], "rows": [[8.8, 0.52, 14.32, 1.04, 3.18, 0.0], [17.8, 1.02, 13.01, 1.88, 2.26, 0.0], [28.3, 1.58, 11.85, 2.9, 2.12, 0.0], [37.3, 2.04, 10.88, 3.83, 2.11, 0.0], [47.8, 2.55, 9.65, 4.3, 2.67, 0.0], [58.3, 3.02, 8.3, 5.2, 2.87, 0.0], [70.3, 3.52, 6.77, 6.23, 3.24, 0.0], [83.8, 4.02, 5.18, 6.71, 3.18, 0.0], [100.3, 4.54, 3.68, 7.2, 2.36, 0.0], [118.3, 5.03, 3.06, 8.43, 0.66, 0.0], [137.8, 5.52, 2.19, 8.93, 2.93, 0.02], [164.8, 6.01, 1.02, 9.3, 0.05, 0.01], [194.8, 6.52, 1.27, 10.11, 1.5, 0.04], [227.8, 7.01, 0.9, 10.12, -1.38, 0.05]], "hardest_pull_eV_per_Å": 3.34, "at_a_rise_of_Å": 3.91, "as_ZnFO_comes_clear": {"angle_from_the_normal_deg": 40, "kinetic_energy_of_its_sideways_motion_eV": 0.97, "kinetic_energy_of_its_rotation_and_vibration_eV": 1.04, "kinetic_energy_of_the_slab_eV": 2.03, "largest_move_of_an_atom_of_the_slab_Å": 2.79}}, "tests_of_the_method": {"The frozen removal energy in r²SCAN on a shifted 2×2 mesh": {"eV": 7.48, "difference_eV": -0.01, "difference_%": -0.2}, "The frozen removal energy in r²SCAN with harder or semicore PAW files at 600 eV": {"eV": 7.52, "difference_eV": 0.02, "difference_%": 0.3}}, "structure": {"about": "In Å, with atoms counted from 0.", "cell": [[10.829, 0.0, 0.0], [0.318, 10.751, 0.0], [0.0, 0.0, 26.0]], "symbols": ["O", "O", "Zn", "Zn", "O", "In", "In", "O", "O", "O", "Zn", "O", "O", "In", "Ga", "Ga", "O", "O", "O", "O", "O", "Zn", "O", "In", "In", "O", "O", "O", "O", "In", "O", "In", "Zn", "O", "Ga", "Zn", "In", "O", "Zn", "O", "O", "H", "H", "O", "H", "H", "O", "H", "H", "In", "O", "O", "O", "O", "Ga", "O", "O", "Zn", "O", "O", "Ga", "O", "O", "O", "O", "Ga", "Ga", "In", "Zn", "O", "Zn", "In", "In", "Ga", "O", "O", "O", "O", "Ga", "O", "O", "Zn", "O", "Zn", "O", "O", "O", "O", "O", "Ga", "O", "Ga", "Ga", "H", "H", "F", "H", "H", "F", "F", "F"], "positions": [[8.868, 9.608, 3.05], [4.489, 2.702, 5.114], [3.717, 7.121, 3.902], [6.086, 3.032, 4.03], [6.423, 4.947, 3.963], [3.377, 4.463, 5.578], [2.622, 1.39, 5.402], [1.716, 3.176, 5.243], [3.888, 10.652, 4.162], [0.259, 7.92, 5.051], [0.766, 6.134, 4.088], [2.601, 5.678, 4.016], [10.501, 5.272, 5.447], [7.698, 0.346, 4.124], [4.83, 9.322, 5.173], [9.493, 8.29, 4.071], [5.386, 7.717, 4.442], [3.435, 8.628, 6.243], [8.09, 4.944, 6.619], [6.345, 10.305, 5.376], [8.415, 7.617, 5.45], [1.709, 9.127, 5.236], [9.246, 10.39, 5.787], [6.727, 6.307, 5.645], [10.23, 7.105, 6.838], [7.258, 2.042, 5.269], [2.184, 5.177, 7.183], [3.678, 0.929, 7.12], [9.913, 2.411, 6.734], [0.573, 3.853, 6.89], [4.987, 5.459, 6.582], [7.68, 9.351, 6.783], [4.381, 7.154, 7.381], [0.994, 0.127, 5.881], [10.218, 0.599, 6.681], [8.079, 2.971, 6.749], [5.629, 1.426, 6.6], [6.286, 7.765, 7.385], [2.419, 8.978, 7.968], [6.467, 2.804, 7.964], [10.09, 6.826, 2.95], [9.985, 6.903, 2.0], [9.552, 5.044, 5.396], [6.706, 1.677, 2.732], [6.159, 1.301, 2.038], [6.772, 5.285, 3.134], [2.513, 8.651, 3.381], [1.832, 8.44, 2.737], [3.297, 10.146, 3.561], [2.28, 5.461, 9.279], [0.577, 8.483, 7.898], [3.289, 7.318, 8.945], [10.399, 5.523, 8.217], [7.165, 5.711, 9.209], [10.287, 9.328, 9.091], [8.782, 8.324, 8.425], [6.603, 0.087, 7.972], [5.652, 4.568, 8.313], [3.008, 10.124, 9.331], [1.535, 2.379, 8.177], [2.895, 1.198, 8.869], [9.979, 0.334, 8.527], [4.239, 4.629, 9.687], [4.421, 1.671, 9.905], [8.926, 3.281, 9.209], [8.666, 4.966, 8.441], [7.138, 7.556, 9.128], [6.5, 1.237, 9.615], [4.07, 8.604, 10.244], [3.084, 8.937, 11.891], [9.234, 0.323, 11.797], [1.573, 2.644, 12.148], [10.744, 2.135, 9.482], [4.729, 3.267, 10.792], [6.943, 6.078, 13.427], [8.337, 7.845, 11.255], [1.621, 1.365, 10.551], [10.215, 6.68, 12.928], [8.381, 3.318, 11.01], [7.746, 10.806, 11.089], [1.064, 4.182, 10.595], [-0.506, 8.343, 12.094], [9.744, 2.111, 11.478], [1.921, 10.292, 11.166], [3.675, 3.21, 12.347], [6.584, 2.927, 11.014], [5.981, 8.56, 10.158], [9.082, 4.904, 11.545], [10.833, 9.665, 10.84], [8.387, 6.387, 12.428], [0.923, 4.324, 13.226], [7.067, 9.174, 11.539], [10.96, 5.356, 11.777], [6.474, 6.915, 13.579], [0.453, 4.341, 14.068], [1.646, 11.641, 13.17], [3.628, 9.161, 12.658], [3.836, 3.917, 12.987], [1.037, 6.733, 10.746], [-1.323, 9.783, 13.216], [6.104, 8.951, 13.035]], "held_atoms": [0, 1, 2, 3, 4, 5, 6, 7, 8, 9, 10, 11, 12, 13, 14, 15, 16, 17, 18, 19, 20, 21, 22, 23, 24, 25, 26, 27, 28, 29, 30, 31, 32, 33, 34, 35, 36, 37, 38, 39, 40, 41, 42, 43, 44, 45, 46, 47, 48], "kicked_atoms": [81, 99], "direction_of_the_kick": [0, 0, 1], "moves_of_over_0.2_Å_by_the_end_of_the_trial_at_15.47_eV": {"In 49": [0.17, -0.1, 0.08], "O 50": [-0.09, 0.18, 0.06], "Ga 54": [-0.13, 0.17, 0.13], "O 62": [0.19, 0.17, 0.11], "In 67": [0.13, 0.17, -0.04], "Zn 68": [0.25, 0.01, 0.11], "Zn 70": [-0.05, 0.08, -0.22], "O 74": [0.97, 0.37, 2.12], "O 75": [-0.33, 0.79, 2.02], "O 76": [-0.07, -0.06, 0.19], "O 77": [-2.41, 1.74, 6.1], "Ga 78": [0.1, 0.22, 0.15], "Zn 81": [-1.5, -1.52, 7.57], "O 84": [0.09, 0.2, 0.13], "O 86": [0.27, -0.31, 0.46], "O 87": [0.01, 0.29, 0.17], "O 88": [-0.11, 0.18, 0.15], "Ga 89": [-0.14, 0.54, 1.35], "O 90": [-0.09, 0.21, -0.07], "Ga 91": [0.01, 0.16, 0.41], "Ga 92": [-0.02, -0.02, -0.21], "H 93": [1.27, 0.35, 2.46], "H 94": [-0.37, 0.0, -0.32], "F 95": [0.19, 0.63, 0.71], "H 96": [0.08, 0.23, -0.14], "H 97": [0.33, -0.38, 0.36], "F 99": [-0.03, -4.57, 6.81], "F 100": [-0.59, 0.94, -0.35]}}, "run_times": ["r²SCAN relaxation in VASP (101 atoms): 985 s on 32 vCPUs (AMD EPYC).", "single point in VASP (r²SCAN), 10 runs (97 to 101 atoms): 103 to 991 s each on 32 vCPUs (AMD EPYC, Intel Xeon).", "single points of a free atom or molecule in VASP, in several spin states (r²SCAN), 6 runs (2 to 4 atoms): 70 to 412 s each on 16 vCPUs (AMD EPYC, Intel Xeon).", "a leg of a r²SCAN trajectory in VASP, 26 runs (101 atoms): 1,492 to 5,353 s each on 32 vCPUs (AMD EPYC, Intel Xeon).", "single points in VASP (r²SCAN, r²SCAN+rVV10, PBEsol, RPBE), 2 runs (99 to 101 atoms): 183 to 463 s each on 32 vCPUs (AMD EPYC).", "single points of a free atom or molecule in VASP, in several spin states (r²SCAN, r²SCAN+rVV10, PBEsol, RPBE) (2 atoms): 91 s on 16 vCPUs (AMD EPYC).", "r²SCAN single point in VASP, with Bader's charges by critic2 (101 atoms): 138 s on 32 vCPUs (Intel Xeon).", "single points in VASP (r²SCAN, HSE06), 2 runs (99 to 101 atoms): 835 to 1,913 s each on 32 vCPUs (AMD EPYC).", "single points of a free atom or molecule in VASP, in several spin states (r²SCAN, HSE06) (2 atoms): 86 s on 16 vCPUs (AMD EPYC)."]}